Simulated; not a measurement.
{"formula": "Li2MgZnCl6", "space_group": "R3", "property": "spin–orbit splittings at the band edges", "method": {"name": "r²SCAN with spin–orbit coupling", "program": "dft", "known_error": "In our tests on 11 semiconductors with no atom heavier than tellurium, r²SCAN's split-off energies were typically 5% under the measured ones (in Carrier and Wei, arXiv:cond-mat/0403409), while its gaps are usually too narrow, and its spin splittings have had only one test against measurement (Sakano et al., arXiv:1205.3005)."}, "notes": ["The bands, and so the gap, were made self-consistent with spin–orbit coupling, with no atom moved.", "Coordinates of k are in the reciprocal axes of the conventional cell.", "The remaining notes are on the crystal's structure and ground state.", "The gap of a halide in r²SCAN is typically 25 to 35% too narrow, by our tests."], "structure": {"cell": {"a": 6.274, "c": 17.167}, "sites": [["Li", "3a", 0, 0, 0], ["Li", "3a", 0, 0, 0.497], ["Mg", "3a", 0, 0, 0.6922], ["Zn", "3a", 0, 0, 0.1941], ["Cl", "9b", 0.0236, 0.344, 0.2648], ["Cl", "9b", 0.0265, 0.6761, 0.7662]], "relaxed_in": "r²SCAN", "starting_structure": "a calculated one from the Alexandria database"}, "values": {"r²SCAN_gap_without_the_coupling_eV": 4.86, "r²SCAN_gap_with_the_coupling_eV": 4.84, "valence_top_at": "near k = (0.13, 0.13, 0.06)", "conduction_bottom_at": "Γ", "valence_spin_splitting_meV": 25, "conduction_spin_splitting_meV": 0, "conduction_spin_splitting_coefficient_α_eV_Å": "under 0.05"}, "ground_state": {"method": "r²SCAN", "program": "dft", "energy_above_hull_meV_per_atom": 43, "magnetic_order": "none"}, "notes_on_the_results": {"notes": ["Without the coupling, neither edge is a threefold level that lies clear of the other bands, so no split-off energy is given.", "Spins at the valence edge: the band's two branches lie 25 meV apart. The edge is a valley away from the k-points at which time reversal makes them meet, so it has no linear coefficient. Of such points the band comes nearest to the edge at Γ, 30 meV lower, near which its branches part by 2αk, with α of 0.07 eV Å across [0 0 1] and next to nothing along it.", "Spins at the conduction edge: the band's two branches lie within 1 meV of each other. Near Γ they have no splitting that is linear in k, or one with a coefficient under 0.05 eV Å. The fit gives about 0.005, which is too small to be resolved here."]}, "run_times": {"this_property": ["r²SCAN+SOC single point with band energies (10 atoms, 4×4×4 k-mesh, with a search for the band edges over many further k-points): 24 s on 16 vCPUs (Intel Xeon)."]}}